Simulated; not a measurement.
{"formula": "La2MgSnO6", "space_group": "P2_1/c", "property": "relaxed structure and formation energy", "method": {"name": "r²SCAN", "program": "dft", "known_error": "On oxides and halides in our tests, it missed measured formation enthalpies by 0.07 eV per atom and volumes by 1% on average. Its competing phases and elements may have used any of our builds. Put on one zero, their energies agreed within 0.13 meV per atom in nine of ten, but about one magnetic run in fifty ended in another state."}, "notes": ["A learned potential took the relaxation's first steps, and DFT finished it. No distortion of lower symmetry was looked for, except any that an order of spins or orbitals brings, so the crystal may be unstable against one.", "The values with spin–orbit coupling rest on a further run, with no atom moved. All the others leave it out.", "The hull is built from a list of measured and predicted phases of these elements, in the same method. Most of those were relaxed by a learned potential and then loosely by DFT, which in a few left the potential's cell as it was.", "A label such as O1 counts that element's sites, in the structure's order.", "The relaxed crystal is itself among the listed phases, one from the Materials Project.", "The gap in r²SCAN is typically 20 to 30% too narrow, by our tests."], "caution": "Some of these results are doubtful; see the notes after them.", "values": {"formation_energy_eV_per_atom": -3.076, "energy_above_hull_meV_per_atom": 0, "cohesive_energy_eV_per_atom": 6.06, "band_gap_eV": 4.81, "gap_is_direct": false, "least_direct_gap_eV": 5.05, "density_g_per_cm3": 6.61, "volume_Å3_per_atom": 12.98, "magnetic_order": "none", "formation_energy_with_spin_orbit_eV_per_atom": -3.074, "band_gap_with_spin_orbit_eV": 4.81, "least_direct_gap_with_spin_orbit_eV": 5.02, "dimensions_of_bonding": 3, "is_polar": false, "nearest_neighbours_Å": {"Sn–O": 2.06, "Mg–O": 2.09, "La–O": 2.4}, "neighbours": {"La": "8 O at 2.40 to 2.87 Å [2 more O at 3.30 to 3.31 Å]", "Mg": "6 O at 2.09 Å [MgO₆ octahedron]", "Sn": "6 O (4 at 2.06 and 2 at 2.07 Å) [SnO₆ octahedron]", "O1": "1 Sn at 2.06 Å, 1 Mg at 2.09 Å and 3 La (1 at 2.43, 1 at 2.68 and 1 at 2.85 Å)", "O2": "1 Sn at 2.07 Å, 1 Mg at 2.09 Å and 3 La (1 at 2.42, 1 at 2.68 and 1 at 2.87 Å)", "O3": "1 Sn at 2.06 Å, 1 Mg at 2.09 Å and 2 La at 2.40 and 2.54 Å"}, "shortest_distances_of_other_pairs_Å": {"La–Mg": 3.31, "La–Sn": 3.31, "La–La": 3.94}, "lowest_mixture_of_other_formulas": [{"formula": "La2Sn2O7", "space_group": "Fd-3m", "share_of_atoms": 0.55, "formation_energy_eV_per_atom": -2.813, "structure_is_from": "the Materials Project"}, {"formula": "La2O3", "space_group": "P-3m1", "share_of_atoms": 0.25, "formation_energy_eV_per_atom": -3.683, "structure_is_from": "the Materials Project"}, {"formula": "MgO", "space_group": "Fm-3m", "share_of_atoms": 0.2, "formation_energy_eV_per_atom": -2.973, "structure_is_from": "the Materials Project"}], "energy_above_that_mixture_meV_per_atom": -13}, "structure": {"cell": {"a": 5.64, "b": 5.732, "c": 9.804, "beta": 124.98}, "sites": [["La", "4e", 0.2389, 0.0412, 0.7496], ["Mg", "2a", 0, 0, 0], ["Sn", "2d", 0.5, 0, 0.5], ["O", "4e", 0.1613, 0.2066, 0.4519], ["O", "4e", 0.245, 0.7097, 0.4507], ["O", "4e", 0.3426, 0.0268, 0.2516]], "relaxed_in": "r²SCAN", "before_relaxation": {"source": "a calculated one from the Materials Project", "space_group": "P2_1/c", "cell": {"a": 5.664, "b": 5.826, "c": 9.882, "beta": 124.84}, "sites": [["La", "4e", 0.2397, 0.0497, 0.7504], ["Mg", "2a", 0, 0, 0], ["Sn", "2d", 0.5, 0, 0.5], ["O", "4e", 0.1504, 0.1971, 0.4507], ["O", "4e", 0.2562, 0.7006, 0.4512], ["O", "4e", 0.3441, 0.0316, 0.2507]]}}, "notes_on_the_results": {"notes": ["Through its 8 O, La shares faces with 1 Mg and 1 Sn, edges with 4 La, 2 Mg and 2 Sn, and corners with 6 La, 1 Mg and 1 Sn. Through its 6 O, Mg shares faces with 2 La, edges with 4 La, and corners with 2 La and 6 Sn. Through its 6 O, Sn shares faces with 2 La, edges with 4 La, and corners with 2 La and 6 Mg.", "The formation energy is relative to double hcp La, hcp Mg, grey Sn and O₂ molecules.", "Learned potentials relaxed some other structures of this formula and put them higher, and DFT didn't calculate them, so one may still be lower. The nearest is in space group R-3, and is estimated to lie about 20 meV per atom higher.", "No moments survive from a start with parallel spins.", "The band gap is indirect, from the zone-boundary point k = (0.5, 0, 0) to Γ. The least direct gap lies at Γ. Here k is in the reciprocal axes of the conventional cell."]}, "run_times": {"relaxation_and_ground_state": ["The learned potential PET-MAD, first guess at the structure, which DFT may not use (20 atoms): 11 s on 4 vCPUs (Intel Xeon).", "r²SCAN single point, 3 runs (20 atoms): from 7 s (24 k-points) to 16 s (150 k-points) on 4 vCPUs, summing to 37 s.", "r²SCAN relaxation (20 atoms, 36 k-points, 5 steps): 16 s on 4 vCPUs (Intel Xeon 6975P-C).", "r²SCAN single point with band energies, 2 runs (20 atoms, 36 k-points): 9 s (bands at 20 k-points) and 21 s (bands at 97 k-points) on 4 vCPUs (AMD EPYC 9R45).", "r²SCAN+SOC single point with band energies (20 atoms, 24 k-points, bands at 14 k-points): 71 s on 4 vCPUs (Intel Xeon).", "Together these used 11 vCPU-minutes."]}}